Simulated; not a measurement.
{"material": "amorphous Nb₂O₅", "defect": "C in place of O", "method": "These results are calculated by density functional theory, in the hybrid HSE06 unless a key names another functional. The film is modelled by 6 periodic cells, with no surface, which were chosen from 8 for a low energy and a wide gap. First the learned potential PET-MAD-S 1.6 quenched them from the melt at about 60 K/ps, with springs to keep hot anions from pairing. r²SCAN then aged each by keeping whichever of over 100 local disturbances lowered it, and r²SCAN+rVV10 relaxed it to zero stress. Plain r²SCAN then relaxed its atoms once more. Each site is a random O atom of a cell. The film only relaxes about the defect, and isn't melted or annealed with it, so an impurity that was there during growth may be bonded otherwise. Our plane-wave PAW DFT code relaxed each charge at fixed volume and spin, first in r²SCAN (500 eV) from distorted starts and from the neighbouring charges' structures, and then in HSE06 (450 eV) from the best of those, at Γ. Spin–orbit coupling and zero-point motion are left out. Charged cells have Kumagai and Oba's correction, and vertical levels that of Gake et al., both in our own code, with the film's dielectric constants from perturbation theory in r²SCAN, at Γ in one to three of its cells.", "known_error": "In our tests, mostly on vacancies, H and main-group guests in oxides and nitrides, a site's thermodynamic level in HSE06 moved by 0.05 eV in VASP at the same structures (root mean square), by 0.2 in a cell four times as large, and by 0.2 with 60% more starts, which moved a mean of six sites by 0.1. Most hardly moved, and a few by 1 eV or more. Those starts moved HSE06's vertical levels by 0.4 eV, and formation energies in both HSE06 and r²SCAN by 0.2, apart from two sites in Si₃N₄. Where we compared them, HSE06's gaps of such cells lay from about 1.5 eV under measured ones (SiO₂ and AlN) to about 1 over (Nb₂O₅), so whether a level near an edge is in a real film's gap isn't settled.", "check_against_measurements": "In HSE06, eleven vertical levels in amorphous oxides were 0.9 eV from measured absorption, photoemission and detrapping energies (root mean square), which misses our bar of 0.6, though an absorption also has the attraction that these leave out. The error in a change was 1.2 eV, against 2.1 for predicting none. HSE06's thermodynamic levels in two silicate glasses failed against redox potentials in melts: under 80% of pairs were in order, and changes were worse than predicting none. A melt compensates each charge and these cells don't, and the errors follow the defect's charge, by about 1 eV for each unit.", "warnings": ["Some of these results are doubtful; see the notes after them."], "definitions": "A level is the Fermi level at which two relaxed charges are equal in energy, whatever barrier lies between them. A vertical level keeps the atoms of its first charge, and has no attraction between electron and hole. Each method's edges are its own highest filled and lowest empty levels of the same cell with nothing added. They can be tail states, and they and the film's own traps can lie on the miscoordinated atoms that a fast quench leaves. U is the level at which a charge gains an electron less that at which it loses one. It is given only at sites where every carrier is on or beside the defect, so its mean needn't be the difference of the mean levels. A carrier counts as spread if under about half of it lies in a sphere of 15 atoms' volume. So small a cell can't hold a shallow, hydrogen-like state. A state with no unpaired electron is spin-restricted. Each method has its own state of each charge, which is the lowest that it found, except that one with a spread carrier has to be 0.7 eV lower to count, and one with a carrier trapped elsewhere 0.5 eV. Charges that weren't tried can be lower, as the film itself can trap further carriers. A bond is any contact within 0.45 Å of the covalent radii's sum that no third atom bridges at over 80°. Formation energies have the Fermi level at the method's own valence edge, and exchange atoms with graphite and O₂ molecules. They leave out what the glass itself gained, where undoing the defect shows a gain. An atom's spin or share is that in its Voronoi cell.", "charges_tried": ["+2", "+1", "0", "−1", "−2"], "site": "4 of 6", "place_angstrom": [2.17, 2.29, 0.83], "bonds_of_the_O_that_was_there_in_r2scan": "Nb at 1.93, Nb at 1.94 Å", "the_host_cells_atoms_by_number_of_bonds_in_r2scan": {"Nb": {"5": 10, "6": 20}, "O": {"2": 56, "3": 18, "4": 1}}, "structure_before_relaxing_made_from_the_r2scan_host": {"lattice_angstrom": [[11.146, -0.055, -0.08], [-0.055, 11.798, -0.099], [-0.082, -0.099, 11.873]], "positions_angstrom": {"Nb1": [10.47, 2.58, 9.52], "Nb2": [3.68, 3.13, -0.03], "Nb3": [6.65, 0.6, 6.44], "Nb4": [0.26, 9.41, 7.47], "Nb5": [9.34, 5.57, 2.59], "Nb6": [10.39, 7.79, 9.98], "Nb7": [5.37, 7.51, 9.48], "Nb8": [9.34, 8.76, 0.7], "Nb9": [3.93, 10.33, 2.14], "Nb10": [6.55, 10.57, 11.23], "Nb11": [3.1, 10.38, 9.17], "Nb12": [10.72, 11.57, 2.55], "Nb13": [5.12, 1.11, 9.78], "Nb14": [1.64, 2.27, 4.47], "Nb15": [2.14, 8.48, 4.59], "Nb16": [8.11, 5.39, 8.42], "Nb17": [1.86, 1.75, 8.07], "Nb18": [5.87, 4.78, 1.79], "Nb19": [5.63, 8.73, 5.91], "Nb20": [1.47, 5.82, 3.43], "Nb21": [4.78, 4.15, 8.22], "Nb22": [3.64, 6.84, 0.79], "Nb23": [1.7, 0.52, 11.79], "Nb24": [6.46, 5.13, 5.18], "Nb25": [0.69, 5.01, 11.75], "Nb26": [6.64, 7.96, 3.22], "Nb27": [9.17, 11.28, 8.78], "Nb28": [8.69, 2.43, 3.81], "Nb29": [9.97, 0.53, 5.99], "Nb30": [5.19, 1.92, 3.35], "O31": [2.79, 11.34, 1.15], "O32": [0.78, 3.27, 8.57], "O33": [10.88, 1.05, 7.68], "O34": [3.73, 1.15, 11.25], "O35": [7.71, 8.61, 1.93], "O36": [5.5, 10.5, 0.78], "O37": [5.22, 9.15, 3.36], "O38": [7.05, 2.05, 2.93], "O39": [9.3, 6.78, 8.54], "O40": [10.98, 8.51, 11.62], "O41": [3.54, 8.6, 1.35], "O42": [7.61, 10.67, 9.28], "O43": [3.34, 0.56, 8.66], "O44": [4.88, 2.85, 1.57], "O45": [8.71, 8.02, 10.79], "O46": [10.67, 11.26, 4.52], "O47": [3.74, 8.68, 8.97], "O48": [4.46, 7.05, 11.06], "O49": [5.46, 6.65, 2.04], "O50": [0.68, 8.82, 5.71], "O51": [0.25, 0.19, 0.81], "O52": [9.5, 3.63, 2.65], "O53": [5.95, 8.1, 7.56], "O54": [1.2, 4.05, 4.24], "O55": [2.27, 4.12, 11.06], "O56": [5.87, 1.33, 8.02], "O57": [7.53, 4.72, 1.22], "O58": [9.52, 0.96, 10.0], "O59": [4.6, 4.92, 0.31], "O60": [10.79, 3.33, 11.17], "O61": [5.64, 4.2, 3.63], "O62": [5.65, 6.83, 4.95], "O63": [2.4, 6.55, 4.9], "O64": [10.42, 2.09, 4.99], "O65": [6.57, 4.01, 8.55], "O66": [7.74, 6.12, 3.52], "O67": [3.76, 8.74, 5.72], "O68": [7.66, 5.62, 6.64], "O69": [9.22, 3.83, 8.86], "O70": [1.75, 1.43, 6.16], "O71": [8.4, 0.6, 7.42], "O72": [9.35, 0.8, 2.59], "O73": [4.86, 10.95, 9.82], "O74": [3.19, 3.01, 7.8], "O75": [5.92, 10.69, 6.22], "O76": [4.64, 3.03, 10.05], "O77": [1.69, 10.52, 7.75], "O78": [6.51, 0.75, 10.94], "O79": [1.98, 6.66, 0.03], "O80": [2.07, 10.57, 10.63], "O81": [9.48, 6.91, 1.29], "O82": [2.92, 5.59, 2.27], "O83": [1.12, 1.07, 3.18], "O84": [2.67, 10.02, 3.59], "O85": [4.35, 5.82, 8.65], "O86": [4.84, 0.18, 3.02], "O87": [6.87, 6.36, 9.53], "O88": [1.31, 7.75, 3.05], "O89": [8.31, 10.37, 0.1], "O90": [0.3, 5.17, 1.65], "O91": [8.21, 0.77, 5.09], "O92": [1.15, 1.26, 10.05], "O93": [5.22, 4.37, 6.32], "O94": [7.29, 8.69, 4.86], "O95": [10.28, 9.82, 2.03], "O96": [6.2, 8.87, 10.42], "O97": [3.42, 2.43, 4.03], "O98": [10.58, 6.01, 3.82], "O99": [10.81, 5.98, 10.52], "O100": [10.35, 9.77, 9.21], "O101": [9.87, 10.46, 6.92], "O102": [5.71, 1.64, 5.25], "O103": [7.9, 3.68, 4.92], "O104": [0.57, 7.92, 8.5], "C105": [2.17, 2.29, 0.83]}}, "gap_in_hse06_ev": 4.3, "gap_in_r2scan_ev": 3.21, "levels": [{"charges": "+2/+1", "above_valence_edge_in_hse06_ev": 3.07, "below_conduction_edge_in_hse06_ev": 1.23, "above_valence_edge_in_r2scan_ev": 2.24}, {"charges": "+1/0", "above_valence_edge_in_hse06_ev": 3.04, "below_conduction_edge_in_hse06_ev": 1.26, "above_valence_edge_in_r2scan_ev": 2.34}, {"charges": "0/−1", "above_valence_edge_in_hse06_ev": 3.93, "below_conduction_edge_in_hse06_ev": 0.37, "above_valence_edge_in_r2scan_ev": 3.12, "notes_on_hse06": ["Here a carrier lies mainly on the film's atoms beyond the defect's first neighbours at charge −1, in a trap that the film has anyway or that the defect made."]}, {"charges": "−1/−2", "above_valence_edge_in_hse06_ev": 3.41, "below_conduction_edge_in_hse06_ev": 0.89, "above_valence_edge_in_r2scan_ev": 2.61, "notes_on_hse06": ["Here a carrier lies mainly on the film's atoms beyond the defect's first neighbours at charge −1, in a trap that the film has anyway or that the defect made."]}, {"charges": "+2/0", "above_valence_edge_in_hse06_ev": 3.06, "below_conduction_edge_in_hse06_ev": 1.24, "above_valence_edge_in_r2scan_ev": 2.29}, {"charges": "0/−2", "above_valence_edge_in_hse06_ev": 3.67, "below_conduction_edge_in_hse06_ev": 0.63, "above_valence_edge_in_r2scan_ev": 2.86}], "vertical_levels": [{"from_charge": "+1", "to_charge": "+2", "above_valence_edge_in_hse06_ev": 1.76, "below_conduction_edge_in_hse06_ev": 2.54}, {"from_charge": "+1", "to_charge": "0", "above_valence_edge_in_hse06_ev": 3.87, "below_conduction_edge_in_hse06_ev": 0.43}, {"from_charge": "0", "to_charge": "+1", "above_valence_edge_in_hse06_ev": 2.11, "below_conduction_edge_in_hse06_ev": 2.19}, {"from_charge": "−2", "to_charge": "−1", "above_valence_edge_in_hse06_ev": 1.53, "below_conduction_edge_in_hse06_ev": 2.77}], "u_by_charge_in_hse06_ev": {"+1": -0.02}, "states_in_hse06": [{"charge": "+2", "unpaired_electrons": 0, "carriers": "on or beside the defect", "lowest_of_the_charges_tried_at_fermi_levels": "below 3.06 eV", "formation_energy_in_r2scan_ev": 1.51, "correction_included_in_hse06_ev": 0.12, "bonds_of_the_added_C": "O at 1.21, Nb at 2.20, Nb at 2.25 Å", "new_bonds_between_anions": ["O55–C105 at 1.21 Å"], "unpaired_electrons_tried_in_either_method": [0, 2], "starts": {"HSE06": 2, "r²SCAN": 16}, "largest_force_ev_per_angstrom": 0.024, "relaxed_positions_of_atoms_that_moved_over_0.15_angstrom": {"Nb1": [10.48, 2.51, 9.38], "Nb2": [4.01, 3.26, -0.07], "Nb5": [9.2, 5.48, 2.35], "Nb14": [1.6, 2.48, 4.39], "Nb15": [2.24, 8.42, 4.47], "Nb18": [6.01, 4.85, 1.98], "Nb20": [1.07, 6.02, 3.11], "Nb22": [3.85, 6.92, 0.82], "Nb23": [1.61, 0.33, 11.65], "Nb25": [0.81, 4.83, 11.8], "O35": [7.81, 8.68, 2.13], "O39": [9.51, 6.35, 9.11], "O40": [10.98, 8.46, 11.77], "O42": [7.68, 10.49, 9.38], "O45": [8.8, 8.14, 10.76], "O48": [4.04, 7.01, 10.92], "O50": [0.89, 8.67, 5.74], "O54": [1.17, 4.26, 4.06], "O55": [1.4, 3.04, 13.28], "O59": [4.76, 5.06, 0.51], "O60": [10.81, 3.46, 10.98], "O63": [2.64, 6.58, 4.15], "O65": [6.7, 3.98, 8.64], "O66": [7.49, 6.01, 3.32], "O68": [7.78, 5.73, 6.73], "O69": [9.24, 3.63, 8.68], "O70": [1.77, 1.7, 6.11], "O71": [8.36, 0.39, 7.44], "O73": [4.89, 10.86, 9.69], "O76": [4.84, 3.01, 10.05], "O79": [2.58, 4.31, -0.74], "O80": [2.16, 10.42, 10.61], "O81": [9.22, 6.9, 1.17], "O82": [2.25, 6.02, 1.38], "O88": [0.86, 7.86, 3.15], "O90": [-0.05, 5.28, 1.56], "O93": [5.36, 4.36, 6.37], "O94": [7.23, 8.82, 4.95], "O96": [6.04, 8.71, 10.58], "O98": [10.33, 6.0, 3.71], "O99": [11.59, 6.19, 10.72], "O104": [0.43, 7.82, 8.43]}}, {"charge": "+1", "unpaired_electrons": 1, "carriers": "on or beside the defect", "formation_energy_in_r2scan_ev": 3.75, "correction_included_in_hse06_ev": 0.03, "bonds_of_the_added_C": "O at 1.24, Nb at 2.00, Nb at 2.20 Å", "new_bonds_between_anions": ["O55–C105 at 1.24 Å"], "atoms_with_most_spin": [{"atom": "Nb23", "spin": 0.32, "from_the_added_atom_angstrom": 2.0, "bonds": "O at 1.92, C at 2.00, O at 2.01, O at 2.07, O at 2.08, O at 2.16 Å"}, {"atom": "C105", "spin": 0.32}, {"atom": "O55", "spin": 0.14, "from_the_added_atom_angstrom": 1.2, "bonds": "C at 1.24, Nb at 2.20, Nb at 2.67 Å"}], "other_minima": [{"uncorrected_energy_over_this_in_hse06_ev": 0.54, "unpaired_electrons": 1, "carriers": "some trapped elsewhere in the film"}], "unpaired_electrons_tried_in_either_method": [1, 3], "starts": {"HSE06": 2, "r²SCAN": 17}, "largest_force_ev_per_angstrom": 0.032, "relaxed_positions_of_atoms_that_moved_over_0.15_angstrom": {"Nb5": [9.18, 5.46, 2.31], "Nb14": [1.6, 2.51, 4.43], "Nb15": [2.24, 8.39, 4.41], "Nb18": [5.96, 4.75, 1.93], "Nb20": [1.05, 6.0, 3.06], "Nb22": [3.88, 6.9, 0.81], "Nb25": [0.85, 4.95, 11.7], "O32": [0.72, 3.3, 8.42], "O39": [9.46, 6.38, 9.09], "O42": [7.71, 10.59, 9.37], "O45": [8.75, 8.16, 10.74], "O48": [4.14, 6.99, 10.93], "O50": [0.91, 8.66, 5.71], "O51": [0.35, 0.08, 0.9], "O54": [1.19, 4.3, 4.1], "O55": [2.13, 3.36, 13.42], "O59": [4.64, 4.96, 0.55], "O60": [10.81, 3.54, 11.01], "O63": [2.68, 6.58, 4.01], "O65": [6.6, 4.03, 8.74], "O66": [7.52, 5.97, 3.31], "O69": [9.16, 3.64, 8.76], "O70": [1.75, 1.71, 6.14], "O79": [2.51, 4.32, -0.86], "O81": [9.27, 6.89, 1.16], "O82": [2.19, 6.13, 1.26], "O83": [1.02, 1.28, 3.24], "O84": [2.64, 9.91, 3.45], "O88": [0.81, 7.82, 3.15], "O90": [-0.02, 5.19, 1.53], "O93": [5.34, 4.34, 6.43], "O96": [6.06, 8.81, 10.54], "O98": [10.32, 5.94, 3.66], "O99": [11.59, 6.29, 10.62], "O104": [0.33, 7.83, 8.36], "C105": [1.91, 2.41, 0.97]}}, {"charge": "0", "unpaired_electrons": 0, "carriers": "on or beside the defect", "lowest_of_the_charges_tried_at_fermi_levels": "above 3.06 eV and below 3.67 eV", "formation_energy_in_r2scan_ev": 6.09, "bonds_of_the_added_C": "O at 1.29, Nb at 1.90, Nb at 2.11 Å", "new_bonds_between_anions": ["O55–C105 at 1.29 Å"], "unpaired_electrons_tried_in_either_method": [0, 2], "starts": {"HSE06": 1, "r²SCAN": 17}, "largest_force_ev_per_angstrom": 0.024, "relaxed_positions_of_atoms_that_moved_over_0.15_angstrom": {"Nb5": [9.18, 5.45, 2.32], "Nb14": [1.58, 2.51, 4.43], "Nb15": [2.24, 8.37, 4.44], "Nb18": [5.94, 4.74, 1.94], "Nb20": [1.03, 5.99, 3.07], "Nb22": [3.88, 6.89, 0.82], "Nb23": [1.82, 0.68, 11.81], "Nb25": [0.89, 4.91, 11.73], "O32": [0.65, 3.3, 8.33], "O33": [10.91, 0.92, 7.59], "O39": [9.46, 6.38, 9.08], "O40": [10.94, 8.51, 11.77], "O42": [7.71, 10.59, 9.38], "O48": [4.14, 6.99, 10.94], "O50": [0.91, 8.62, 5.75], "O51": [0.34, 0.1, 0.91], "O54": [1.17, 4.31, 4.12], "O55": [2.04, 3.47, 13.3], "O59": [4.62, 4.96, 0.57], "O60": [10.82, 3.52, 11.01], "O63": [2.69, 6.57, 4.02], "O65": [6.58, 4.04, 8.76], "O66": [7.51, 5.96, 3.33], "O69": [9.15, 3.65, 8.79], "O70": [1.76, 1.71, 6.12], "O71": [8.39, 0.41, 7.4], "O74": [3.21, 3.09, 7.94], "O79": [2.54, 4.38, -0.94], "O81": [9.24, 6.9, 1.17], "O82": [2.18, 6.17, 1.28], "O83": [1.0, 1.26, 3.26], "O84": [2.64, 9.89, 3.47], "O88": [0.79, 7.81, 3.19], "O90": [-0.03, 5.21, 1.55], "O92": [1.17, 1.45, 9.92], "O93": [5.34, 4.33, 6.44], "O95": [10.13, 9.85, 2.09], "O96": [6.06, 8.82, 10.55], "O98": [10.3, 5.94, 3.68], "O99": [11.57, 6.27, 10.68], "O104": [0.38, 7.82, 8.4], "C105": [1.91, 2.41, 0.91]}}, {"charge": "−1", "unpaired_electrons": 1, "carriers": "some trapped elsewhere in the film", "formation_energy_in_r2scan_ev": 9.21, "correction_included_in_hse06_ev": -0.02, "bonds_of_the_added_C": "O at 1.29, Nb at 1.90, Nb at 2.11 Å", "new_bonds_between_anions": ["O55–C105 at 1.29 Å"], "atoms_with_most_spin": [{"atom": "Nb7", "spin": 0.47, "from_the_added_atom_angstrom": 7.1, "bonds": "O at 1.91, O at 1.95, O at 2.00, O at 2.02, O at 2.04, O at 2.09 Å"}, {"atom": "Nb19", "spin": 0.13, "from_the_added_atom_angstrom": 8.4, "bonds": "O at 1.78, O at 1.87, O at 1.97, O at 2.01, O at 2.13, O at 2.55 Å"}, {"atom": "Nb10", "spin": 0.1, "from_the_added_atom_angstrom": 6.2, "bonds": "O at 1.83, O at 1.86, O at 1.89, O at 2.07, O at 2.16, O at 2.23 Å"}], "other_minima": [{"uncorrected_energy_over_this_in_hse06_ev": 0.81, "unpaired_electrons": 1, "carriers": "on or beside the defect"}], "unpaired_electrons_tried_in_either_method": [1], "starts": {"HSE06": 3, "r²SCAN": 16}, "largest_force_ev_per_angstrom": 0.022, "relaxed_positions_of_atoms_that_moved_over_0.15_angstrom": {"Nb4": [0.28, 9.31, 7.34], "Nb5": [9.2, 5.44, 2.32], "Nb9": [4.06, 10.42, 2.05], "Nb14": [1.58, 2.53, 4.42], "Nb15": [2.28, 8.41, 4.42], "Nb16": [8.06, 5.32, 8.55], "Nb18": [5.96, 4.75, 1.94], "Nb20": [1.05, 6.01, 3.07], "Nb22": [3.89, 6.9, 0.84], "Nb23": [1.84, 0.69, 11.82], "Nb25": [0.92, 4.95, 11.75], "O32": [0.59, 3.29, 8.34], "O33": [10.98, 0.84, 7.55], "O39": [9.46, 6.4, 9.05], "O42": [7.74, 10.63, 9.35], "O48": [4.12, 7.04, 10.98], "O50": [0.92, 8.64, 5.72], "O54": [1.18, 4.34, 4.14], "O55": [2.05, 3.49, 13.3], "O59": [4.62, 4.97, 0.57], "O60": [10.83, 3.54, 11.1], "O63": [2.73, 6.61, 3.94], "O66": [7.52, 5.95, 3.33], "O69": [9.12, 3.68, 8.92], "O70": [1.77, 1.75, 6.11], "O74": [3.16, 3.1, 7.95], "O79": [2.54, 4.39, -0.93], "O81": [9.25, 6.9, 1.17], "O82": [2.16, 6.19, 1.26], "O83": [1.0, 1.28, 3.25], "O84": [2.65, 9.91, 3.48], "O88": [0.78, 7.82, 3.2], "O90": [-0.03, 5.22, 1.57], "O92": [1.16, 1.47, 9.95], "O96": [6.1, 8.85, 10.54], "O98": [10.29, 5.94, 3.69], "O99": [11.57, 6.28, 10.65], "O101": [9.87, 10.31, 6.9], "O104": [0.36, 7.82, 8.36], "C105": [1.93, 2.42, 0.91]}}, {"charge": "−2", "unpaired_electrons": 0, "lowest_of_the_charges_tried_at_fermi_levels": "above 3.67 eV", "formation_energy_in_r2scan_ev": 11.82, "correction_included_in_hse06_ev": 0.11, "bonds_of_the_added_C": "Nb at 1.92, Nb at 1.97, Nb at 2.42 Å", "unpaired_electrons_tried_in_either_method": [0, 2], "starts": {"HSE06": 1, "r²SCAN": 12}, "largest_force_ev_per_angstrom": 0.042, "relaxed_positions_of_atoms_that_moved_over_0.15_angstrom": {"Nb1": [10.44, 2.56, 9.36], "Nb6": [10.5, 7.56, 10.09], "Nb23": [1.73, 0.77, 11.82], "Nb25": [0.92, 4.64, 11.77], "O32": [0.74, 3.29, 8.43], "O39": [9.38, 6.66, 8.61], "O45": [8.79, 7.86, 10.86], "O55": [2.45, 4.28, 10.77], "O60": [10.73, 3.34, 10.99], "O69": [9.17, 3.78, 8.72], "O79": [2.04, 6.52, 0.13], "O82": [3.02, 5.75, 2.43], "O90": [0.53, 5.07, 1.69], "O99": [10.97, 5.88, 10.66], "C105": [1.96, 2.67, 0.72]}}], "notes_on_the_results": {"warnings": ["A later check found that this learned potential's quench tends to leave Nb₂O₅ too open. We haven't tested how that affects the defects."]}}